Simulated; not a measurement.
{"formula": "FeO", "space_group": "C2/m", "property": "band gap", "method": {"name": "HSE06, without phonons or spin–orbit coupling", "program": "dft", "known_error": "In our tests on 44 magnetic insulators of 3d metals, HSE06 missed the measured gap, mostly an edge of absorption, by 0.7 eV on average, and was usually too wide."}, "notes": ["Whether the gap is direct is judged in the zone of the magnetic cell, which is twice as large as the crystal's primitive cell and folds its bands.", "The remaining notes are on the crystal's structure and ground state.", "A real form can lie above another if it is made at high pressure or temperature. DFT can also misrank two forms, as r²SCAN puts rutile above anatase, and hcp Co above bcc.", "r²SCAN+U can choose the wrong magnetic order, or give one to a crystal that really has none.", "With a U, an order of the d orbitals can distort a crystal far more than it really does."], "caution": "The crystal's structure or ground state is in some doubt; see the notes after the results.", "structure": {"cell": {"a": 5.113, "b": 3.202, "c": 3.185, "beta": 127.23}, "sites": [["Fe", "2a", 0, 0, 0], ["O", "2d", 0, 0.5, 0.5]], "relaxed_in": "r²SCAN+U (U = 2.5 eV on Fe)", "starting_structure": "a measured one from the Crystallography Open Database"}, "values": {"band_gap_eV": 2.22, "gap_type": "indirect", "least_direct_gap_eV": 2.62, "sizes_of_the_largest_moments_within_atomic_spheres_μB": {"Fe": 3.38}}, "measured": ["Measured on FeO (Fm-3m): ordered moment 4.03 μB (for Fe, for the composition Fe₀.₉₉O, at 8 K, by neutron diffraction, on a powder)."], "ground_state": {"method": "r²SCAN+U", "program": "dft", "energy_above_hull_meV_per_atom": 28, "band_gap_eV": 1.77, "magnetic_order": "antiferromagnetic"}, "notes_on_the_results": {"notes": ["The remaining notes are on the crystal's structure and ground state.", "The crystal's structure is within 0.1 Å of space group I4/mmm.", "The crystal's relaxation began in space group R-3m with 2 atoms in the primitive cell, and didn't keep that symmetry.", "Another structure of this formula, one from the Materials Project in space group C2/c, lies 10 meV per atom below the crystal.", "The lowest calculated mixture of competing phases rests on the fitted energy of Fe, with which that metal's compounds are usually off by 0.1 eV for each of its atoms, and seldom by over 0.3. Alloys and other metal-rich compounds of Fe are left out in r²SCAN+U, and one of them might lower the mixture."]}, "run_times": {"this_property": ["HSE06 single point with band energies, 2 runs (4 atoms, 196 k-points, bands at 1 k-point, spin-polarised): 2.0 to 11 min each on 16 vCPUs (Intel Xeon).", "PBEsol+U single point, 2 runs (4 atoms, 64 k-points, spin-polarised): 6 to 7 s each on 4 vCPUs (Intel Xeon).", "PBEsol+U search for the lowest filling of the orbitals (4 atoms, 64 k-points, spin-polarised, light settings): 7 s on 4 vCPUs (Intel Xeon).", "Together these used 3.5 vCPU-hours."]}}